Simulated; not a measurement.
{"formula": "SiC", "crystal": "4H-SiC", "space_group": "P6_3mc", "property": "how much a point defect lowers the lattice thermal conductivity", "of": {"defect": "V on Si's site", "site": "2a (0, 0, 0)", "charge": -1, "unpaired_electrons": 2, "guest's_distance_from_that_site_in_r²SCAN_Å": 0.07, "masses_amu": {"V": 50.9, "Si": 28.1}, "1e20_per_cm3_as_percent_of_the_atoms": 0.1}, "series": ["Defects on Si's site in 4H-SiC, at a charge of −1, as scatterers of heat", "V on Si's site in 4H-SiC, at each charge, as a scatterer of heat", "V on Si's site in different crystals, at a charge of −1, as a scatterer of heat"], "method": {"programs": "VASP 6.6.1 for the forces, phono3py 4.13 for three-phonon scattering and the Boltzmann equation, FourPhonon 1.3 for four-phonon scattering, and our own scripts for the sum over the three lowest branches, isotope scattering (by Tamura's formula), relaxations, force constants and T-matrix", "steps": ["The defect's spin and starting structure were taken from a separate search of ours in VASP, among several structures. By that search's energies in r²SCAN, set against HSE06's band edges, this is its stable charge for Fermi levels from 2.22 to 3.14 eV above the valence-band top, in a gap of 3.14 eV.", "It was relaxed in r²SCAN in supercells of 72 and 256 sites, and from r²SCAN's structure in HSE06 and in PBEsol in 72, each at that method's own lattice constants, in a uniform background charge, with its spin held. Since one k-point can distort a defect in the small supercell, r²SCAN relaxed it there with 3 symmetric ones, and the force that one alone then leaves was taken out of the other two methods' relaxations. Its distances and stretching constants are given for the large supercell in r²SCAN, and for the small one in the other two. ", "In each of those, force constants were calculated for the guest and its first neighbours, and for any far-moved or spin-bearing atoms and their neighbours, by moves of ±0.02 Å, with symmetry used for equivalent atoms. In r²SCAN's small supercell that was done for the nearest 18 atoms, out to about the second neighbours, and every method takes the outer ones' part from there. HSE06 and PBEsol take the change from the small supercell to the large one from r²SCAN. Further out, to about 8 Å, the change in the force constants comes from the defect's strain and the pure crystal's third-order constants.", "Each phonon's rate of scattering is the T-matrix's, which holds to all orders for one defect in an endless crystal (after Mingo and others, 2010). It's averaged over the defect's orientations, multiplied by the concentration, and added to the phonon's other rates. A rate that is given for a frequency is a weighted mean over the phonons within about 12% of it, each scaled to it as the fourth power (or within about 20% and as the square, for the pure crystal's). So near a sharp resonance it can be far from the rate at that very frequency. Mass and bonds interfere, so their separate parts don't add up to the whole. A resonance here is a frequency at which one scattering channel's phase shift rises through an odd multiple of π/2, where that channel scatters as strongly as it can. It may be sharp or very broad, and is counted only if the shift goes on by at least 0.1π before it falls back. The shifts are found with the crystal's spectrum smoothed over about 0.2% of its highest frequency, so a resonance that needs a sharper feature of that spectrum, such as a flat band's edge, isn't counted. In 200 tests on coarser grids of frequencies and wavevectors, 96% gave the same result within 3%. In the others the lowest resonance moved by up to 60%, or was found on only one grid.", "The pure crystal was relaxed in each method, at 0 K and with no thermal expansion. HSE06's was relaxed in r²SCAN with the hybrid's change in the forces and stress added, as found in a supercell of 72 atoms.", "Its harmonic force constants come from moving each atom by ±0.02 Å, in r²SCAN in a supercell of 256 atoms. HSE06's and PBEsol's are those, plus the method's own difference from r²SCAN in 72 atoms. Each supercell has one k-point, away from Γ, and a cutoff of 420 eV. The dipoles' long-range part has VASP's Born charges in PBEsol, and the electronic permittivity in r²SCAN from our DFT code. It's multiplied by 1.02 in HSE06 and 0.92 in PBEsol, as fitted to their distant force constants.", "Its third- and fourth-order constants were fitted to the forces in small, randomly shaken supercells, in r²SCAN and in PBEsol. HSE06 has no fit of its own. It takes r²SCAN's, with the third order multiplied by 1.03, the ratio of the two methods' cubic forces in one shaken supercell.", "The conductivity is the lattice's alone, with three-phonon, four-phonon and natural isotope scattering, and is a mean over directions unless one is named. Relaxation times were summed over a mesh of 3,703 wavevectors, except in the three lowest branches, which our own script summed over 6,000 distinct ones that crowd towards Γ. There the three- and four-phonon rates are interpolated, with the three-phonon ones near Γ calculated on meshes two and four times as fine. For longer waves than were calculated, both are taken to fall as the square of the frequency. What the full solution of the Boltzmann equation adds to the relaxation times' result was taken from a mesh of 1,125 wavevectors, and the tunnelling between branches was added."], "known_error": "This method missed our pass mark against measurements at 300 K. For 11 impurities that give few free carriers, r²SCAN's added thermal resistivity is typically off by a factor of 1.6, either way, where the mark was 1.5. The worst three are off by 2.5 to 3, and the conductivity itself typically by 22%. Of 21 pairs of their samples that differ clearly, 15 are in the right order. A twelfth impurity gave no result. It's much worse for dopants that give free carriers. For five in Si, 3C-SiC and GaN, the measured added resistivity is typically four times r²SCAN's, and can be far more, probably because the carriers' own scattering is left out. So these values aren't those of a crystal with that many free carriers. The change in the force constants is cut off beyond the nearest atoms, in every method alike. Against r²SCAN's own forces for a frozen sound wave, on ten dopants, that put the bonds' part of the scattering off by about 10% in the middle of the acoustic band, and by a typical factor of 1.5 (2.7 at worst) at the lowest frequencies tested, either way. Against published calculations of 12 defects, r²SCAN's added resistivity is within 40% for nine. For three shallow dopants it's about two to four times smaller than theirs, which we haven't explained."}, "results": {"r²SCAN": {"mean_conductivity_at_300_K_without_free_carriers_W_per_m_K": {"pure": 412, "1e17 per cm³": 411, "1e18 per cm³": 401, "1e19 per cm³": 342, "1e20 per cm³": 208, "1e21 per cm³": 89.7}, "defects_per_cm3_that_lower_it_by": {"a tenth": 4.7e+18, "half": 1e+20}, "with_1e20_defects_per_cm3": {"fall_at_300_K_percent": 50, "added_thermal_resistivity_at_300_K_m_K_per_kW": 2.4, "conductivity_at_300_K_with_part_of_the_scattering_W_per_m_K": {"the change of mass alone": 292, "the change of the bonds alone": 258}, "other_conductivities_W_per_m_K": {"across c, at 300 K": {"pure": 438, "with_defects": 214}, "along c, at 300 K": {"pure": 361, "with_defects": 195}, "at 200 K": {"pure": 898, "with_defects": 366}, "at 400 K": {"pure": 260, "with_defects": 148}, "at 600 K": {"pure": 150, "with_defects": 98.7}, "with boundaries that limit free paths to 20 nm, at 300 K": {"pure": 32.1, "with_defects": 25.9}, "with boundaries that limit free paths to 100 nm, at 300 K": {"pure": 93.8, "with_defects": 56.5}, "with boundaries that limit free paths to 1000 nm, at 300 K": {"pure": 233, "with_defects": 104}}, "below_which_half_of_the_heat_is_carried_by_relaxation_times_at_300_K": {"frequency_THz": {"pure": 5.1}, "free_path_nm": {"pure": 700}}, "mean_scattering_rates_of_phonons_at_300_K_per_ns": {"2 THz": {"by_the_defects": 0.21, "by_their_mass_alone": 0.05, "by_their_bonds_alone": 0.14, "in_the_pure_crystal": 1.9}, "3 THz": {"by_the_defects": 1.5, "by_their_mass_alone": 0.29, "by_their_bonds_alone": 0.74, "in_the_pure_crystal": 6.6}, "4 THz": {"by_the_defects": 10, "by_their_mass_alone": 1.1, "by_their_bonds_alone": 2.8, "in_the_pure_crystal": 6.6}, "6 THz": {"by_the_defects": 210, "by_their_mass_alone": 11, "by_their_bonds_alone": 62, "in_the_pure_crystal": 22}, "8 THz": {"by_the_defects": 93, "by_their_mass_alone": 77, "by_their_bonds_alone": 120, "in_the_pure_crystal": 30}, "12 THz": {"by_the_defects": 67, "by_their_mass_alone": 37, "by_their_bonds_alone": 47, "in_the_pure_crystal": 100}}}, "lowest_resonance": {"frequency_THz": 5.2}, "the_guest's_neighbours": [{"to": "3 C", "distance_Å": 2.02, "stretching_constant_eV_per_Å2": 10.0}, {"to": "1 C", "distance_Å": 2.06, "stretching_constant_eV_per_Å2": 8.1}], "Si's_neighbours_in_the_pure_crystal": [{"to": "4 C", "distance_Å": 1.88, "stretching_constant_eV_per_Å2": 10.2}], "principal_stiffnesses_against_moving_that_atom_alone_eV_per_Å2": {"V": [15.2, 20.7, 20.7], "Si in the pure crystal": [25.7, 26.7, 26.7]}}, "HSE06": {"mean_conductivity_at_300_K_without_free_carriers_W_per_m_K": {"pure": 454, "1e17 per cm³": 452, "1e18 per cm³": 440, "1e19 per cm³": 371, "1e20 per cm³": 222, "1e21 per cm³": 94.1}, "defects_per_cm3_that_lower_it_by": {"a tenth": 4.2e+18, "half": 9.3e+19}, "with_1e20_defects_per_cm3": {"fall_at_300_K_percent": 51, "added_thermal_resistivity_at_300_K_m_K_per_kW": 2.3, "conductivity_at_300_K_with_part_of_the_scattering_W_per_m_K": {"the change of mass alone": 316, "the change of the bonds alone": 280}, "other_conductivities_W_per_m_K": {"across c, at 300 K": {"pure": 482, "with_defects": 229}, "along c, at 300 K": {"pure": 396, "with_defects": 208}, "at 200 K": {"pure": 973, "with_defects": 384}, "at 400 K": {"pure": 287, "with_defects": 159}, "at 600 K": {"pure": 165, "with_defects": 106}, "with boundaries that limit free paths to 20 nm, at 300 K": {"pure": 33.0, "with_defects": 26.7}, "with boundaries that limit free paths to 100 nm, at 300 K": {"pure": 98.2, "with_defects": 59.0}, "with boundaries that limit free paths to 1000 nm, at 300 K": {"pure": 251, "with_defects": 110}}, "below_which_half_of_the_heat_is_carried_by_relaxation_times_at_300_K": {"frequency_THz": {"pure": 5.1}, "free_path_nm": {"pure": 820}}, "mean_scattering_rates_of_phonons_at_300_K_per_ns": {"2 THz": {"by_the_defects": 0.21, "by_their_mass_alone": 0.05, "by_their_bonds_alone": 0.14, "in_the_pure_crystal": 1.8}, "3 THz": {"by_the_defects": 1.4, "by_their_mass_alone": 0.29, "by_their_bonds_alone": 0.74, "in_the_pure_crystal": 6.0}, "4 THz": {"by_the_defects": 9.1, "by_their_mass_alone": 1.1, "by_their_bonds_alone": 2.7, "in_the_pure_crystal": 5.9}, "6 THz": {"by_the_defects": 230, "by_their_mass_alone": 11, "by_their_bonds_alone": 52, "in_the_pure_crystal": 20}, "8 THz": {"by_the_defects": 93, "by_their_mass_alone": 75, "by_their_bonds_alone": 120, "in_the_pure_crystal": 30}, "12 THz": {"by_the_defects": 65, "by_their_mass_alone": 37, "by_their_bonds_alone": 43, "in_the_pure_crystal": 91}}}, "lowest_resonance": {"frequency_THz": 5.4}, "the_guest's_neighbours": [{"to": "3 C", "distance_Å": 2.0, "stretching_constant_eV_per_Å2": 10.7}, {"to": "1 C", "distance_Å": 2.05, "stretching_constant_eV_per_Å2": 8.7}], "Si's_neighbours_in_the_pure_crystal": [{"to": "4 C", "distance_Å": 1.88, "stretching_constant_eV_per_Å2": 10.7}], "principal_stiffnesses_against_moving_that_atom_alone_eV_per_Å2": {"V": [16.5, 21.2, 21.2], "Si in the pure crystal": [26.3, 27.4, 27.4]}}, "PBEsol": {"mean_conductivity_at_300_K_without_free_carriers_W_per_m_K": {"pure": 415, "1e17 per cm³": 413, "1e18 per cm³": 398, "1e19 per cm³": 327, "1e20 per cm³": 190, "1e21 per cm³": 79.4}, "defects_per_cm3_that_lower_it_by": {"a tenth": 3.1e+18, "half": 7.6e+19}, "with_1e20_defects_per_cm3": {"fall_at_300_K_percent": 54, "added_thermal_resistivity_at_300_K_m_K_per_kW": 2.8, "conductivity_at_300_K_with_part_of_the_scattering_W_per_m_K": {"the change of mass alone": 294, "the change of the bonds alone": 236}, "other_conductivities_W_per_m_K": {"across c, at 300 K": {"pure": 440, "with_defects": 196}, "along c, at 300 K": {"pure": 363, "with_defects": 179}, "at 200 K": {"pure": 888, "with_defects": 324}, "at 400 K": {"pure": 262, "with_defects": 138}, "at 600 K": {"pure": 151, "with_defects": 92.9}, "with boundaries that limit free paths to 20 nm, at 300 K": {"pure": 31.6, "with_defects": 25.3}, "with boundaries that limit free paths to 100 nm, at 300 K": {"pure": 92.0, "with_defects": 54.3}, "with boundaries that limit free paths to 1000 nm, at 300 K": {"pure": 230, "with_defects": 97.2}}, "below_which_half_of_the_heat_is_carried_by_relaxation_times_at_300_K": {"frequency_THz": {"pure": 4.9}, "free_path_nm": {"pure": 850}}, "mean_scattering_rates_of_phonons_at_300_K_per_ns": {"2 THz": {"by_the_defects": 0.31, "by_their_mass_alone": 0.059, "by_their_bonds_alone": 0.21, "in_the_pure_crystal": 2.2}, "3 THz": {"by_the_defects": 2.5, "by_their_mass_alone": 0.34, "by_their_bonds_alone": 1.2, "in_the_pure_crystal": 6.0}, "4 THz": {"by_the_defects": 52, "by_their_mass_alone": 1.3, "by_their_bonds_alone": 5.2, "in_the_pure_crystal": 5.8}, "6 THz": {"by_the_defects": 210, "by_their_mass_alone": 15, "by_their_bonds_alone": 110, "in_the_pure_crystal": 23}, "8 THz": {"by_the_defects": 88, "by_their_mass_alone": 70, "by_their_bonds_alone": 100, "in_the_pure_crystal": 35}, "12 THz": {"by_the_defects": 72, "by_their_mass_alone": 34, "by_their_bonds_alone": 55, "in_the_pure_crystal": 100}}}, "lowest_resonance": {"frequency_THz": 4.5}, "the_guest's_neighbours": [{"to": "3 C", "distance_Å": 1.99, "stretching_constant_eV_per_Å2": 10.1}, {"to": "1 C", "distance_Å": 2.05, "stretching_constant_eV_per_Å2": 7.5}], "Si's_neighbours_in_the_pure_crystal": [{"to": "4 C", "distance_Å": 1.89, "stretching_constant_eV_per_Å2": 10.3}], "principal_stiffnesses_against_moving_that_atom_alone_eV_per_Å2": {"V": [12.8, 19.0, 19.0], "Si in the pure crystal": [24.6, 25.6, 25.6]}}}, "agreement": "At 300 K, 1e20 of these defects per cm³ lower the mean conductivity by 50% in r²SCAN, 51% in HSE06 and 54% in PBEsol. So the methods roughly agree on the added resistivity, whose largest value is 1.23 times the smallest. Beside that of the Si that it replaces, the guest's mean stiffness is 28% lower in r²SCAN, 27% lower in HSE06 and 33% lower in PBEsol. In r²SCAN and HSE06 the changes of mass and of the bonds scatter about equally; in PBEsol the change of the bonds alone scatters more than that of mass. The lowest resonance is at 5.2 THz in r²SCAN, 5.4 THz in HSE06 and 4.5 THz in PBEsol.", "structure": {"host": {"cell_in_Å": {"r²SCAN": {"a": 3.076, "c": 10.071}, "HSE06": {"a": 3.069, "c": 10.048}, "PBEsol": {"a": 3.079, "c": 10.08}}, "sites_in_r²SCAN": [["Si", "2a", 0.0, 0.0, 0.0], ["Si", "2b", 0.3333, 0.6667, 0.25], ["C", "2a", 0.0, 0.0, 0.1874], ["C", "2b", 0.3333, 0.6667, 0.4381]], "starting_structure": "a calculated one from the Alexandria database"}, "the_guest's_place_in_r²SCAN_as_fractions_of_the_cell": [0.001, 0.001, 0.993], "nearby_atoms_in_r²SCAN_in_Å_from_the_guest_with_x_along_a_and_y_in_the_plane_of_a_and_b": [["V", 0.0, 0.0, 0.0], ["C", 1.66, 0.96, -0.61], ["C", -1.67, 0.96, -0.61], ["C", 0.0, -1.93, -0.61], ["C", 0.0, 0.0, 2.06], ["Si", 1.56, 0.9, -2.45], ["Si", -1.56, 0.9, -2.44], ["Si", 0.0, -1.8, -2.44], ["C", 0.0, 0.0, -3.05], ["Si", 1.55, 2.67, 0.06], ["Si", -1.56, 2.67, 0.06], ["Si", 1.53, -2.68, 0.06], ["Si", 3.08, 0.01, 0.06], ["Si", -3.09, 0.01, 0.06], ["Si", -1.54, -2.68, 0.06], ["Si", 0.0, 1.76, 2.59], ["Si", 1.53, -0.88, 2.59], ["Si", -1.53, -0.88, 2.59]]}, "notes": {"on all the methods": ["These values are for this defect alone, spread at random, with no clusters or precipitates. The higher concentrations may be far more than the crystal can dissolve.", "A charged defect comes with free carriers or with other defects that balance its charge, and their own scattering is left out, as is any heat that carriers conduct. For a shallow dopant, the free carriers can scatter more than the dopant does.", "The charge's pull on the ions is included only within the supercell. In 16 tests in r²SCAN, carrying it on to 11 Å by Coulomb's law typically raised the added resistivity by about 10% (from −4 to +21%), so it's probably a little low here, unless other charges screen that pull. The rates at the lowest frequencies typically rose by half, and at most nearly threefold, while some others fell. In 56 more tests it moved the lowest resonance by over 10% in about a tenth, and at most by a factor of two.", "Scattering by the defect's spin, or by its hopping between equivalent distortions, is left out.", "Spin–orbit coupling is left out.", "In r²SCAN, the added resistivity at 1e20 per cm³ changes by 2.4% without the finest mesh of wavevectors, by relaxation times, and by under 0.1% if the second neighbours' own force constants come from the strain alone.", "In the small supercell, one k-point leaves a force of up to 0.17 eV/Å in r²SCAN on the structure that was relaxed with several. So the defect feels its periodic images strongly there, and the other methods' differences from r²SCAN are less sure.", "The pure crystal's own force constants and scattering rates were calculated once beforehand, in 392 core-hours, which the runs below leave out.", "VASP prints its BRMIX warning once in a charged cell's first, rough run, since that starts from neutral atoms' density. That one is harmless."], "on PBEsol": ["Its highest filled level lies only 0.37 eV below the lowest empty one of that spin. The force constants are sensitive to that gap, and phonons may also scatter by exciting the electrons, which is left out."]}, "run_times": ["r²SCAN relaxation in VASP, 2 runs (72 to 256 atoms): 654 to 2,111 s each on 32 vCPUs (Intel Xeon).", "r²SCAN relaxation in VASP (72 atoms): 215 s on 16 vCPUs (Intel Xeon).", "r²SCAN force constants in VASP, 2 runs (72 atoms): 657 to 2,337 s each on 16 vCPUs (AMD EPYC, Intel Xeon).", "the change in the force constants, and the supercell's stability, 4 runs: 1 to 3 s each on 4 vCPUs (AMD EPYC, Intel Xeon).", "r²SCAN force constants in VASP, 3 runs (256 atoms): 4,028 to 5,889 s each on 32 vCPUs (AMD EPYC, Intel Xeon).", "the change in the force constants, matched between the supercells, 3 runs: 1 to 3 s each on 4 vCPUs (Intel Xeon).", "the T-matrix, and the Boltzmann equation in phono3py, 3 runs: 242 to 353 s each on 16 vCPUs (AMD EPYC, Intel Xeon).", "the scattering's phase shifts, for any resonances, 3 runs: 63 to 74 s each on 16 vCPUs (AMD EPYC, Intel Xeon).", "HSE06 relaxation in VASP (72 atoms): 822 s on 16 vCPUs (Intel Xeon).", "HSE06 single point, with the orbitals' phases, in VASP (72 atoms): 336 s on 16 vCPUs (AMD EPYC).", "HSE06 force constants in VASP, 2 runs (72 atoms): 1,601 to 2,796 s each on 16 vCPUs (AMD EPYC, Intel Xeon).", "PBEsol relaxation in VASP (72 atoms): 192 s on 16 vCPUs (AMD EPYC).", "PBEsol force constants in VASP (72 atoms): 536 s on 16 vCPUs (AMD EPYC)."]}